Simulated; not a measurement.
{"formula": "RbPuP2S7", "space_group": "P2_1/c", "property": "magnetic ordering temperature, exchange couplings and magnons", "method": {"name": "r²SCAN fit to collinear orders' energies, with a classical Monte Carlo", "program": "The DFT code and UppASD 6.0.2", "known_error": "Our tests had too few crystals with such spins to give its error."}, "notes": ["These values belong to the calculated collinear order, which may well not be the real one, and another order would have others.", "The couplings are from the energies of collinear orders, with the relaxed crystal held. 13 runs were made, in cells of up to 88 atoms. The k-meshes have 12 to 24 points.", "The Curie–Weiss temperature is much rougher than an ordering temperature, and can have the wrong sign where couplings compete.", "With the same couplings, quantum spins S would have mean-field and Curie–Weiss temperatures (S + 1)/S times as large as these classical ones.", "The remaining notes are on the crystal's structure and ground state.", "A partly filled 5f shell has several states in r²SCAN, and a calculation can end in one that is up to 0.1 eV per atom above the lowest, with another gap and another ranking of the magnetic orders.", "r²SCAN puts the filled 5f levels of plutonium too high and the empty ones too low, so the real gap may be much wider than r²SCAN's.", "With spin–orbit coupling a gap in r²SCAN is usually too narrow, so it needn't be nearer the real one than the gap without.", "r²SCAN can choose the wrong magnetic order, or give one to a crystal that really has none."], "caution": "Some of these results are doubtful; see the notes after them.", "values": {"curie_temperature_K": null}, "structure": {"cell": {"a": 9.978, "b": 12.496, "c": 9.082, "beta": 90.63}, "sites": [["Rb", "4e", 0.0999, 0.1961, 0.1334], ["Pu", "4e", 0.3627, 0.6406, 0.609], ["P", "4e", 0.2339, 0.6035, 0.9778], ["P", "4e", 0.3155, 0.036, 0.8035], ["S", "4e", 0.1411, 0.5587, 0.79], ["S", "4e", 0.1428, 0.7086, 0.1112], ["S", "4e", 0.1707, 0.525, 0.4314], ["S", "4e", 0.2533, 0.0503, 0.5792], ["S", "4e", 0.3523, 0.1915, 0.8526], ["S", "4e", 0.4147, 0.6673, 0.928], ["S", "4e", 0.4813, 0.5572, 0.3231]], "relaxed_in": "r²SCAN", "starting_structure": "a measured one from the Crystallography Open Database"}, "ground_state": {"method": "r²SCAN", "program": "dft", "energy_above_hull_meV_per_atom": 0, "magnetic_order": "ferromagnetic", "kind_of_order_is_decided_in_this_method": false}, "notes_on_the_results": {"notes": ["Because of the f moments of Pu, none of the figures below is given as a value.", "They are fitted to E = −Σ J e·e over pairs of unit vectors, so a positive J favours parallel spins. There are 6 couplings, out to 9.1 Å, which take in those of longer bonds. Of the couplings, 1 is too small to tell from none, and taken as none. The fit misses the energies by 0.01 meV per spin, where those energies span 4.2 meV per spin. The spins are Pu 5.0 μB, by the orders' net moments. Spin–orbit coupling is left out, and the functional describes the f moments of Pu badly, so what follows may be far from the truth.", "The chief couplings in meV, each with the first atom's number of such neighbours: Pu–Pu +2.20 (1 at 4.89 Å), +0.98 (2 at 5.30 Å), +0.09 (2 at 7.28 Å), +0.08 (1 at 8.36 Å), +0.02 (2 at 9.08 Å).", "All of one atom's couplings add up to: Pu +4.47 meV.", "In the model this order is stable against every small turn, so no spiral, canting or other order lies lower.", "In a classical Monte Carlo (UppASD) it orders at 5.9 K, against 17 K in mean field. In one direction its order has next to no stiffness, since its layers or chains are hardly coupled or since couplings cancel, and a lone layer or chain of such spins never quite orders. So the Monte Carlo's figure is only an estimate: the temperature at which the order spreads across the finite sample that was simulated, or across one of its layers. Whether and where the real crystal orders would depend on its anisotropy and on quantum fluctuations, which are left out. The Curie–Weiss temperature is +17 K for these classical spins.", "Magnons, by UppASD's linear spin-wave theory without anisotropy: their band is 3.4 meV wide, and some spins twist almost freely, at least in one direction, so no stiffness is given for the long waves.", "The remaining notes are on the crystal's structure and ground state.", "The ground state's moments on plutonium are the spins alone, without the orbital moments that spin–orbit coupling brings. The real moments on plutonium, and their order, may be quite different, or they may vanish.", "The magnetic order is undecided, since the lowest states are too close to rank with confidence.", "The ground state's band edges weren't searched for again with spin–orbit coupling, so its gap with that may be too wide."]}, "run_times": {"this_property": ["r²SCAN single point, 13 runs (spin-polarised): from 1.8 min (44 atoms, 24 k-points) to 6.3 min (88 atoms, 12 k-points) on 16 vCPUs (AMD EPYC), summing to 50 min.", "UppASD, classical Heisenberg Monte Carlo temperature scan with the model's ground state and spin waves (4 spins and 16 couplings per cell, supercells of some thousands of spins): 35 s on 16 vCPUs (AMD EPYC).", "Together these used 14 vCPU-hours."]}}